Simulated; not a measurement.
{"formula": "Ta2Mo2O11", "space_group": "R-3m", "property": "large polarons", "method": {"name": "r²SCAN+rVV10, by Fröhlich's model and Feynman's solution of it, from the band masses, the Born charges and the vibrations at Γ, with the response to a field in r²SCAN", "program": "dft", "known_error": "In our tests on six simple semiconductors and halides, the electrons' coupling lay within 20% of the value that follows from measurements in five (listed by Devreese, arXiv:cond-mat/0004497) and was half of it in CuCl (whose measured phonon we took from memory), and holes, edges of d or f bands and compounds of Pb, Bi or Po weren't tested."}, "notes": ["Spin–orbit coupling is left out. Where the edge is made of the p, d or f levels of Ta, it can change a mass severalfold, and the other values change with the mass.", "Masses are in electron masses, at the polar phonons' energy from each band edge, and α is the Fröhlich coupling. The model leaves out short-range forces, which can trap a carrier whatever its α.", "Here k is in the reciprocal vectors of the cell that is given.", "The remaining notes are on the crystal's structure and ground state.", "In a wide-gap oxide of Ti, V, Nb, Ta, Mo or W, the gap in r²SCAN+rVV10 is typically 0 to 15% below the measured edge of absorption, by our tests.", "With spin–orbit coupling a gap in r²SCAN+rVV10 is usually too narrow, so it needn't be nearer the real one than the gap without."], "caution": "Some of these results are doubtful; see the notes after them.", "values": {"electron_frohlich_coupling": null, "electron_polaron_binding_meV": null, "electron_polaron_mass_m_e": null, "hole_frohlich_coupling": null, "hole_polaron_binding_meV": null, "hole_polaron_mass_m_e": null, "mean_longitudinal_polar_phonon_meV": null}, "structure": {"cell": {"a": 5.639, "c": 24.923}, "sites": [["Ta", "6c", 0, 0, 0.127], ["Mo", "6c", 0, 0, 0.3842], ["O", "6c", 0, 0, 0.3159], ["O", "9d", 0.5, 0, 0.5], ["O", "18h", 0.1615, 0.8385, 0.0751]], "relaxed_in": "r²SCAN+rVV10", "starting_structure": "a calculated one from the Materials Project"}, "ground_state": {"method": "r²SCAN+rVV10", "program": "dft", "energy_above_hull_meV_per_atom": 16, "magnetic_order": "none"}, "notes_on_the_results": {"notes": ["A vibration at Γ is too near zero to tell whether the crystal would distort. It lies at 28i cm⁻¹, and its kinetic energy is 86% O.", "ε∞ is 4.20. What follows is for the undistorted crystal, and leaves out any vibration that stays imaginary with the long wave's own field. By the others, 1/ε∞ − 1/ε₀, as a mean over directions, is 0.195. The longitudinal polar modes that screen most lie between 27 and 122 meV. One mean stands for them only roughly. Of all this, only ε∞ counts as a value.", "Electrons, at Γ: the conductivity mass is 0.82, and α uses ⟨√m⟩² = 0.84, over 2 bands. Summed over the polar modes, α is 2.60, and with a mean phonon of 70 meV the length √(ħ/2mω) is 8.1 Å. The polaron is bound by 189 meV, and its mass is 1.4. The bands' mixing, which is left out, would make the polaron heavier. By direction and band, the masses run from about 0.45 to 1.7 or more, so one mass stands for them only roughly. None of these numbers for the electrons counts as a value, since the crystal may distort.", "Holes, at the zone-boundary point k = (0, 0, 1.5): the conductivity mass is 2.7, and α uses ⟨√m⟩² = 4.8. Summed over the polar modes, α is 6.20, and with a mean phonon of 70 meV the length √(ħ/2mω) is 3.4 Å. The polaron is bound by 490 meV, and its mass is 74. With the band's anisotropy, the coupling is taken to add to the polaron's mass as α = 7.81 would in a round band. By direction and band, the masses run from about 2.5 to 15 or more, so one mass stands for them only roughly. The polaron's binding and mass are unsure, since so strongly coupled a carrier may well trap itself and hop, which a large polaron's model doesn't describe. None of these numbers for the holes counts as a value, since the crystal may distort, and since their band is so far from a parabola that the fitted conductivity mass may be far too light."]}, "run_times": {"this_property": ["r²SCAN+rVV10 finite-difference Γ-point phonons with their ground state (15 atoms, 49 k-points): 5.0 min on 16 vCPUs (Intel Xeon).", "r²SCAN DFPT permittivity and Born charges with their ground state (15 atoms, 49 k-points, 64-point k-mesh for the field's response in a reduced basis): 1.9 min on 16 vCPUs (AMD EPYC).", "r²SCAN+rVV10 single point with band energies, 2 runs (15 atoms, 49 k-points, bands at 56 k-points): 4 to 5 s each on 16 vCPUs (AMD EPYC).", "Together these used 1.9 vCPU-hours."]}}